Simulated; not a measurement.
{"formula": "TiCo2Ga5", "space_group": "I4/mmm", "property": "magnetic ordering temperature, exchange couplings and magnons", "method": {"name": "r²SCAN linear response, with a classical Monte Carlo", "program": "The DFT code and UppASD 6.0.2"}, "notes": ["The spins are turned slightly, with all the electrons free to relax, and the energy is mapped on E = −Σ J e·e over pairs of unit vectors, so a positive J favours parallel spins.", "The Curie–Weiss temperature is much rougher than an ordering temperature, and can have the wrong sign where couplings compete.", "A coupling's neighbours are the number of such pairs that an atom of its first site has, on average.", "The remaining notes are on the crystal's structure and ground state.", "r²SCAN puts the magnetic metals Cr, Fe and Co too low in energy beside many of their compounds, so one that has been made can seem unstable, most of all where that element is among its competing phases."], "caution": "Some of these results are doubtful; see the notes after them.", "values": {"curie_temperature_K": 22, "mean_field_temperature_K": 24, "curie_weiss_temperature_K": 24, "model_keeps_the_order": true, "magnon_bandwidth_meV": 82, "spin_wave_stiffness_meV_Å2": 414, "exchange_stiffness_pJ_per_m": 1.1, "mean_spins_with_what_they_induce_μB": {"Co": 0.34}, "chief_couplings": [{"pair": "Co–Co", "distance_Å": 2.74, "neighbours": 4, "J_meV": -0.3}, {"pair": "Co–Co", "distance_Å": 3.86, "neighbours": 4, "J_meV": -0.46}, {"pair": "Co–Co", "distance_Å": 5.46, "neighbours": 4, "J_meV": 0.17}, {"pair": "Co–Co", "distance_Å": 6.11, "neighbours": 8, "J_meV": 0.09}, {"pair": "Co–Co", "distance_Å": 7.0, "neighbours": 1, "J_meV": 0.67}, {"pair": "Co–Co", "distance_Å": 7.79, "neighbours": 8, "J_meV": 0.22}, {"pair": "Co–Co", "distance_Å": 9.51, "neighbours": 16, "J_meV": 0.12}]}, "structure": {"cell": {"a": 3.859, "c": 14.589}, "sites": [["Ti", "2a", 0, 0, 0], ["Co", "4e", 0, 0, 0.2397], ["Ga", "2b", 0, 0, 0.5], ["Ga", "8g", 0, 0.5, 0.1447]], "relaxed_in": "r²SCAN", "starting_structure": "a guess, made by putting other elements into a known structure and scaling its cell"}, "ground_state": {"method": "r²SCAN", "program": "dft", "energy_above_hull_meV_per_atom": 46, "magnetic_order": "ferromagnetic", "kind_of_order_is_decided_in_this_method": false}, "notes_on_the_results": {"notes": ["In this calculation it is a metal. The moment on Ti (0.17 μB) counts as induced, and not as a spin. Induced moments are by Hirshfeld's partitioning.", "All of one atom's couplings add up to: Co +6.21 meV. The model fades them out between 12 and 24 Å, and each sum is of the faded ones, though the chief couplings are given whole. Couplings that aren't listed change these sums markedly.", "In the model this order is stable against every small turn, so no spiral, canting or other order lies lower.", "Moments this small change their size as they turn, which the model leaves out, so the temperatures may be wrong by a factor of two or more. Couplings that oppose this order cancel 42% of those that favour it. The Monte Carlo's figure is sensitive to errors in that share.", "The magnons are from linear spin-wave theory without anisotropy. Their stiffness is the geometric mean of three principal values that run from 250 to 1100 meV Å². The higher magnons would be broadened by the electrons' spin flips. The model holds these small moments at a fixed size, so its magnons may be far off.", "The response is on a k-mesh of 1,125 points, with a smearing of 0.1 eV.", "A metal's distant couplings converge slowly. In our test on 142 metals of up to 16 atoms, by the force theorem, a k-mesh 1.5 times as fine, with the couplings faded out by 36 Å, changed the mean-field temperature by a median 1%. It changed those stiffnesses and magnon speeds that we would give as values by a median 3%, and one in ten by over 14%, and it reversed the order's stability against small turns in 9 of the metals.", "The remaining notes are on the crystal's structure and ground state.", "The magnetic order is undecided, since the lowest states are too close to rank with confidence. DFT often gives a metal weak moments that the real one lacks, so this one's may not be real."]}, "run_times": {"this_property": ["r²SCAN single point (8 atoms, 147 k-points, spin-polarised, light settings): 8 s on 4 vCPUs (AMD EPYC).", "r²SCAN single point with exchange couplings (8 atoms, 1,125 k-points, spin-polarised): 14 min on 8 vCPUs (Intel Xeon).", "UppASD, classical Heisenberg Monte Carlo temperature scan with the model's ground state and spin waves (2 spins and 1,066 couplings per cell, supercells of some thousands of spins): 5.4 min on 2 vCPUs (AMD EPYC).", "Together these used 2.0 vCPU-hours."]}}